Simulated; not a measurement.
{"formula": "HfNbC2", "space_group": "R-3m", "property": "surface energy and work function", "of": {"face": "(1 0 -1 1)", "termination": "half a plane of Nb, with C at 0.69 Å beneath it as cut"}, "method": {"name": "r²SCAN on a slab", "program": "dft", "known_error": "In our r²SCAN tests, work functions were 0.2 eV too low on average and up to 0.7 (37 faces of 16 crystals), and five elements' mean surface energies within 21% of measurement; compounds' are untested."}, "notes": ["The surface stress is rough: in our test on one face of a metal, it went from 0.8 to 1.9 N/m with the mesh and the thickness.", "The cut leaves half of one plane on each side, and a face that ends in a whole plane can have very different values.", "The slab is bare and stoichiometric. A learned potential (PET-OMat) chose its cut and starting positions, from which r²SCAN relaxed it. A reconstruction may have been missed, and no other thickness was tried.", "The values leave out spin–orbit coupling."], "values": {"surface_energy_J_per_m2": 3.0, "work_function_eV": 2.71, "tensile_surface_stress_averaged_over_directions_N_per_m": 0.2, "outer_atoms_move_out_from_slab_middle_A": {"Nb": -0.24}}, "structure": {"cell": {"a": 3.218, "c": 15.81}, "sites": [["Hf", "3a", 0, 0, 0], ["Nb", "3b", 0, 0, 0.5], ["C", "6c", 0, 0, 0.2477]], "relaxed_in": "r²SCAN", "starting_structure": "a calculated one from the Materials Project", "slab": {"atoms": 48, "thickness_A": 16.5, "surface_cell": {"a": 5.59, "b": 6.44, "gamma": 73.3}}}, "ground_state": {"method": "r²SCAN", "program": "dft", "energy_above_hull_meV_per_atom": 0, "magnetic_order": "none"}, "notes_on_the_results": {"notes": ["The cut breaks 17.4 Hf–Nb (3.22 Å), 17.4 Nb–C (2.26 Å), 17.4 Nb–Nb (3.22 Å), 11.6 Hf–C (2.30 Å) and 11.6 Hf–Hf (3.22 Å) bonds per nm², for the two new faces together.", "Another cut of this face gives 3.34 J/m², as the mean of its two sides.", "Another cut of this face gives 3.06 J/m²."]}, "run_times": {"this_property": ["The learned potential PET-OMat, first guess at the structure, which DFT may not use (4 atoms): 9 s on 4 vCPUs (Intel Xeon).", "The learned potential PET-OMat, screening and relaxations of candidate slabs, 3 runs (at most 112 atoms): from 29 s (1 face) to 81 s (13 faces) on 16 vCPUs, summing to 2.3 min.", "r²SCAN relaxation in a fixed cell (28 atoms, 72 k-points, cell with vacuum, 6 steps): 54 s on 4 vCPUs (AMD EPYC 9R05).", "r²SCAN single point, 2 runs: 52 s (4 atoms, 4,437 k-points) and 84 s (28 atoms, 153 k-points, cell with vacuum) on 4 vCPUs (Intel Xeon 6975P-C).", "r²SCAN relaxation in a fixed cell, 5 runs (cell with vacuum): from 26 s (24 atoms, 84 k-points, 4 steps) to 93 s (48 atoms, 42 k-points, 6 steps) on 16 vCPUs (AMD EPYC), summing to 4.6 min.", "r²SCAN single point, 7 runs: from 25 s (8 atoms, 2,160 k-points) to 94 s (48 atoms, 90 k-points, cell with vacuum) on 16 vCPUs (AMD EPYC), summing to 6.0 min.", "r²SCAN single point (4 atoms, 4,080 k-points): 65 s on 4 vCPUs (AMD EPYC).", "Together these used 3.7 vCPU-hours.", "These runs were for 6 cuts of its faces together."]}}